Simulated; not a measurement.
{"formula": "Ag2S", "space_group": "Cmcm", "property": "Seebeck coefficient against doping and temperature", "of": {"carriers": "holes"}, "method": {"name": "Boltzmann equation at a constant relaxation time, on r²SCAN's bands with spin–orbit coupling", "program": "The DFT code and BoltzTraP2 26.3.1"}, "notes": ["BoltzTraP2 interpolated the bands from 514 k-points that symmetry leaves distinct, and misses further points near the edges by about 1 meV.", "Each mass is that of one parabolic band with as many holes and the same conductivity or Seebeck coefficient.", "The values without an axis are for grains of all orientations side by side.", "While one sign of carrier conducts, the coefficient depends on how the relaxation time changes with energy, and not on its length. The second set of values has scattering in proportion to the density of states, which in doped crystals missed measurements by more, nearly always falling short, and sometimes had the wrong sign.", "Doping only moves the Fermi level in the static crystal's bands, which is crude at 10²¹ per cm³. Phonon drag and polarons are left out, and whether the crystal can be so doped or so heated isn't calculated.", "The remaining notes are on the crystal's structure and ground state.", "r²SCAN puts Cu's and Ag's filled d levels too high, so such a compound's gap is typically 0.6 to 1.1 eV too narrow, and can close."], "caution": "Some of these results are doubtful; see the notes after them.", "structure": {"cell": {"a": 4.759, "b": 6.964, "c": 7.379}, "sites": [["Ag", "4a", 0, 0, 0], ["Ag", "4c", 0, 0.3872, 0.25], ["S", "4c", 0, 0.7751, 0.25]], "relaxed_in": "r²SCAN", "starting_structure": "a measured one from the Crystallography Open Database"}, "values": {"net_doping_per_cm3": [1e+18, 1e+19, 1e+20, 1e+21], "seebeck_coefficient_microvolt_per_K": {"300 K": [624, 426, 233, 84], "600 K": [719, 521, 325, 148], "900 K": [774, 577, 380, 192]}, "seebeck_coefficient_with_scattering_by_density_of_states_microvolt_per_K": {"300 K": [576, 378, 186, 25], "600 K": [657, 459, 263, 86], "900 K": [695, 514, 317, 132]}, "seebeck_coefficient_by_axis_microvolt_per_K": {"a": {"300 K": [631, 433, 240, 96], "600 K": [734, 536, 340, 162], "900 K": [788, 593, 396, 207]}, "b": {"300 K": [622, 424, 230, 80], "600 K": [713, 515, 319, 140], "900 K": [764, 566, 369, 180]}, "c": {"300 K": [628, 430, 237, 92], "600 K": [734, 537, 341, 169], "900 K": [807, 612, 415, 233]}}, "conductivity_over_relaxation_time_1e18_per_ohm_m_s": {"300 K": [0.045, 0.45, 4.4, 36], "600 K": [0.036, 0.36, 3.6, 31], "900 K": [0.03, 0.3, 2.9, 27]}, "conductivity_over_relaxation_time_by_axis_1e18_per_ohm_m_s": {"a": {"300 K": [0.028, 0.28, 2.8, 25], "600 K": [0.025, 0.25, 2.5, 23], "900 K": [0.022, 0.22, 2.2, 20]}, "b": {"300 K": [0.096, 0.96, 9.4, 75], "600 K": [0.076, 0.76, 7.4, 62], "900 K": [0.06, 0.59, 5.9, 52]}, "c": {"300 K": [0.01, 0.1, 1.0, 8.9], "600 K": [0.0089, 0.089, 0.88, 8.0], "900 K": [0.0081, 0.081, 0.81, 7.7]}}, "undoped_seebeck_coefficient_microvolt_per_K": {"900 K": -332}, "undoped_seebeck_coefficient_with_scattering_by_density_of_states_microvolt_per_K": {"900 K": -798}, "undoped_seebeck_coefficient_by_axis_microvolt_per_K": {"a": {"900 K": -593}, "b": {"900 K": 188}, "c": {"900 K": -648}}, "undoped_conductivity_over_relaxation_time_1e18_per_ohm_m_s": {"900 K": 0.0016}, "undoped_conductivity_over_relaxation_time_by_axis_1e18_per_ohm_m_s": {"a": {"900 K": 0.0021}, "b": {"900 K": 0.0016}, "c": {"900 K": 0.00089}}, "undoped_carriers_of_each_sign_per_cm3": {"900 K": 1.5e+16}, "fermi_level_below_the_valence_band_top_eV": {"300 K": [-0.13, -0.07, 0.0, 0.11], "600 K": [-0.31, -0.19, -0.07, 0.08], "900 K": [-0.52, -0.35, -0.16, 0.04]}, "conductivity_mass_in_electron_masses": {"300 K": [0.63, 0.63, 0.64, 0.77], "600 K": [0.77, 0.77, 0.79, 0.91], "900 K": [0.95, 0.95, 0.96, 1.1]}, "seebeck_mass_in_electron_masses": {"300 K": [2.8, 2.7, 2.7, 3.0], "600 K": [2.9, 2.9, 2.9, 3.0], "900 K": [3.0, 3.0, 3.0, 3.0]}, "highest_power_factor_over_relaxation_time_1e10_W_per_m_K2_s": {"300 K": 28, "600 K": 68, "900 K": 98}, "doping_at_that_power_factor_per_cm3": {"300 K": 3e+20, "600 K": 9e+20, "900 K": 1e+21}, "seebeck_coefficient_at_that_power_factor_microvolt_per_K": {"300 K": 142, "600 K": 156, "900 K": 192}, "gap_of_these_bands_eV": 1.48}, "ground_state": {"method": "r²SCAN", "program": "dft", "energy_above_hull_meV_per_atom": 0, "magnetic_order": "none"}, "notes_on_the_results": {"notes": ["The bands have a gap of 1.48 eV, against a gap of 1.50 eV without spin–orbit coupling.", "Within 0.3 eV of their top, the valence bands have maxima at the zone-boundary point k = (0.5, 0.5, 0) (2 valleys), at Γ (one valley, 0.11 eV lower) and at a point near k = (0.09, 0.01, 0.5) (2 valleys, 0.14 eV lower). Here k is in the reciprocal axes of the conventional cell. Valleys with a barrier of under 15 meV between them count as one.", "At 900 K and light doping, the undoped crystal's own electrons and holes shrink the second set's values, which then hang on the gap.", "The undoped values hang on the gap, and the coefficient above all on the assumption that electrons and holes have the same relaxation time. At 900 K they hold only for a perfect crystal, since a real one's defects can outnumber so few carriers. At 900 K the coefficient can be tens of μV/K off, since the sums count no state over 18 kT from the Fermi level. At 300 and 600 K the gap is too wide for the sums to give them.", "The highest power factor is sought among the dopings of 10¹⁷ to 10²¹ per cm³ that give the coefficient the carriers' own sign, and leave the Fermi level within 0.5 eV of the gap. At 900 K it is still rising at one of those limits.", "The remaining notes are on the crystal's structure and ground state.", "Its volume ends 8% larger than in the measured structure from which it began, which is beyond the usual error.", "The crystal's relaxation began in space group P2_1/c with 12 atoms in the primitive cell, and ended within 0.03 Å of the higher symmetry of space group Cmcm.", "Only estimates put some other structures of this formula higher, so one may still be lower. They rest partly on a stored DFT result in the DFT code's r²SCAN+rVV10, shifted by a fit to the scale of the DFT code's r²SCAN, and partly on a structure that a learned potential relaxed, and DFT didn't."], "on_the_method": {"known_error": "In our only tests with gaps over 1 eV in r²SCAN, on three oxides and TiCoSb, whose gaps reach 2.2 eV, it fell short of all 14 measured coefficients, typically by a third."}}, "run_times": {"this_property": ["r²SCAN+SOC single point with band energies, 3 runs (6 atoms, 96 k-points): from 17 s (bands at 75 k-points) to 32 s (bands at 220 k-points) on 16 vCPUs (AMD EPYC), summing to 80 s.", "BoltzTraP2, band interpolation and Boltzmann transport (6 atoms, 6 bands, 514 irreducible k-points): 10 s on 4 vCPUs (AMD EPYC).", "BoltzTraP2, band interpolation and search for valleys (6 atoms, 6 bands, 514 irreducible k-points): 7 s on 4 vCPUs (AMD EPYC).", "Together these used 22 vCPU-minutes."]}}